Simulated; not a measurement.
{"property": "binding of a point defect to a dislocation", "host": "C", "host_structure": "diamond-cubic", "dislocation": "Lomer edge dislocation", "burgers_vector": "1/2⟨110⟩, 2.52 Å long", "line": "⟨110⟩", "glide_plane": "{001}", "form": "5/7 ring (rings as seen along the line)", "defect": "Si in place of C", "series": ["Substitutes for C, and its vacancy, at the Lomer edge dislocation in diamond, by defect", "Si in place of C at the dislocations of diamond, by dislocation", "Substitutional Si at the Lomer edge dislocation in diamond-cubic elements, by host"], "definition": "The defect's energy in the perfect crystal less that at its best place found at the core, each over the same cell without it, so that a positive value means attraction. The defect is defined by the atoms added and removed, and may take any shape. The main value has the Fermi level at the middle of each method's own gap, and on each side the charge that HSE06 makes stable there, among those found. The cores' own bands keep their filling.", "cell": "A periodic cell of 560 atoms, 10.1 Å long along the line, has two straight dislocations of opposite sign. Each lies 12 Å from the nearest other, and the cell was strained to cancel its mean stress, except along the line. One dislocation takes the defect.", "method": "Plane-wave PAW DFT in our DFT code, at 0 K, with no vibrations or spin–orbit coupling. Every run has a cutoff of 330 eV (the middle of its fade, and below the program's default for many elements) and Gaussian smearing of 0.01 eV. r²SCAN relaxed the structures, at its own lattice. The values in HSE06 and a dielectric-dependent r²SCAN hybrid (17.3% exact exchange, which is 1/ε∞ in r²SCAN) are single points on those. Each supercell's energy follows our DFT code's search for lower electronic states, magnetic ones included. The reference is a perfect supercell of 576 atoms with the same length along the line. Forces are under 0.02 eV/Å, at the k-point (¼, ¼, ¼). Charged cells have Kumagai and Oba's correction, with r²SCAN's static permittivity (a mean of 5.8), and the two cells are aligned by the potential at the atoms farthest from the cores. A charge counts only where our own test finds its carriers bound to the defect, and not spread through the cell or along a core. A carrier that only a hybrid's own relaxation would trap is missed.", "search": "At the core the learned potential PET-MAD made 57 relaxations, from unlike sites and from random leaps. At each charge of the main search another learned potential relaxed 37 starts. DFT relaxed 3 structures: the lowest of those and some sites picked for their strain or bonding. The perfect crystal was searched likewise, with 3 in DFT.", "known_errors": "This kind of calculation missed its small check against measurements. In Si, r²SCAN binds neutral O 44% and neutral B 90% more strongly than measured, and neutral Au 53% more weakly, though measurements average over sites. A weaker check of sites, mostly against images of nitride alloys, passed with 9 of 10: in eight cases in GaN, AlN and diamond (four from one experiment) r²SCAN puts the solute on the observed side of the core, as its size alone would, and in GaN it picks the dislocation that gathers more Al, but not the one that gathers more Mg. Binding energies in other hosts, and the charge levels, are unchecked. In 15 repeats, a cell with 1.8 times the atoms changed r²SCAN's binding by 0.025 eV (3%) on average, and by up to 0.08 eV (20%) for a charged dopant in GaAs. In 5, a longer line changed it by 0.016 eV (1%) on average. In 29 random cases, two searches from different seeds, one twice as wide and neither with exchanges of atoms, gave main values within 0.05 eV in 25. For a vacancy and an interstitial in SiC they differed by 0.6 and 0.7 eV (19 and 66%). In 6 cases the energy at some charge differed by over 0.1 eV, so the other charges and the levels are less sure. On 67 bindings in 14 semiconductors, r²SCAN in VASP differed by 0.024 eV (2%) on average, and at most by 0.18 eV (43%), for Cu in InP. That leaves out five in which VASP ended in another spin state, and those in which it gave no value. In 58 tests of r²SCAN, PBEsol and RPBE on small cells, these settings gave forces within 0.5% of those at 600 eV with the default cores.", "doubts": ["Some of these results are doubtful; see the notes after them."], "charge": {"at_the_core": 0, "in_the_perfect_crystal": 0}, "binding_energy_eV": {"r²SCAN": 4.44, "HSE06": 4.52, "dielectric-dependent r²SCAN hybrid": 4.54}, "agreement": "All find attraction. They span 0.10 eV, or 2% of their mean size.", "by_charge": {"+2": {"r²SCAN at the core": "not calculated", "r²SCAN in the perfect crystal": "leaves holes in a band"}, "0": {"r²SCAN at the core": "4 C at 1.79–1.89 Å, 0.0 μB", "r²SCAN in the perfect crystal": "4 C at 1.72 Å, 0.0 μB", "binding_eV": {"r²SCAN": 4.44, "HSE06": 4.52}}, "−2": {"r²SCAN at the core": "not calculated", "r²SCAN in the perfect crystal": "leaves electrons in a band"}}, "charge_levels": {"about": "Transitions between the charges that count, in eV above the perfect crystal's valence edge, so with no shallow, hydrogen-like ones. HSE06 has only the charges that r²SCAN makes stable in or near its gap, at the core or in the crystal. The core's are given only within the window in which the clean core stays neutral, as judged by the clean array's bands and by opening a bond to trap two carriers.", "r²SCAN": {"crystal's_gap": 4.38, "in_the_perfect_crystal": "none found", "window": [0.05, 3.5], "at_the_core": "none found", "binding_eV_with_the_Fermi_level_at_the_window's_ends": [4.44, 4.44]}, "HSE06": {"crystal's_gap": 5.29, "in_the_perfect_crystal": "none found", "window": [0.03, 4.49], "at_the_core": "none found", "binding_eV_with_the_Fermi_level_at_the_window's_ends": [4.52, 4.52]}}, "by_place": {"about": "r²SCAN's binding at each unlike place that it relaxed, with the charge 0 there and in the perfect crystal. ", "columns": ["x from the core's middle (Å)", "y", "the clean site's volume (% over the crystal's)", "nearest atoms", "binding (eV)"], "rows": [[0.0, -1.4, 29.4, "4 C at 1.79–1.89 Å", 4.44], [6.4, -4.4, 0.6, "4 C at 1.71–1.74 Å", 0.16, "between the dislocations"], [0.0, 3.2, -14.0, "4 C at 1.65–1.67 Å", -3.8]]}, "structures_in_r²SCAN": {"about": "Of the main states. Atoms are given in Å from the guest, with z along the line, and at the core y normal to {001}. The crystal's nearest neighbours are 1.54 Å apart. A Löwdin charge depends on its basis, and suits only a comparison of the two places.", "clean_core": {"period_ang": 2.52, "in_5.03_ang_of_line": {"rings_of_3_4_5_or_7_atoms": {"5": 4, "7": 4}, "atoms_without_their_four_usual_neighbours": {}}, "shortest_and_longest_bonds_ang": {"C–C": [1.44, 1.79]}, "least_and_greatest_bond_angle_deg": [98, 129]}, "at_the_core": {"ang_from_the_core's_middle": 1.4, "side": "away from the extra half-plane (stretched)", "clean_site's_Voronoi_volume_percent_over_the_crystal's": 29.4, "clean_site's_neighbours": {"C": 4}, "electron's_potential_energy_at_the_clean_site_over_the_far_atoms'_eV": -0.71, "nearest_atoms": "4 C at 1.79–1.89 Å", "ang_off_its_site": 0.12, "host_atoms_that_moved_over_0.3_bonds": 0, "Lowdin_charge_e": 1.11, "moment_added_to_the_cell_muB": 0.0, "atoms": ["Si 0.00 0.00 0.00", "C 0.00 -1.15 -1.37", "C 0.00 -1.15 1.37", "C 1.69 0.85 0.00", "C -1.69 0.85 0.00", "C 0.00 -0.15 2.55", "C 0.00 -0.15 -2.55", "C -1.32 -2.05 1.28", "C -1.32 -2.05 -1.28", "C 1.32 -2.05 1.28", "C 1.32 -2.05 -1.28", "C 1.80 1.69 -1.27", "C 1.80 1.69 1.27", "C -1.80 1.69 1.27", "C -1.80 1.69 -1.27"]}, "in_the_perfect_crystal": {"nearest_atoms": "4 C at 1.72 Å", "ang_off_its_site": 0.0, "host_atoms_that_moved_over_0.3_bonds": 0, "Lowdin_charge_e": 1.27, "moment_added_to_the_cell_muB": 0.0, "relaxation_volume_from_the_cell's_pressure_ang3": 9.0, "atoms": ["Si 0.00 0.00 0.00", "C 0.81 -0.58 1.40", "C 0.81 -0.58 -1.40", "C -1.62 -0.58 0.00", "C 0.00 1.72 0.00", "C 0.01 -0.01 -2.56", "C 0.01 -0.01 2.56", "C -2.23 -0.01 -1.27", "C -2.23 -0.01 1.27", "C -0.74 2.10 -1.27", "C -0.74 2.10 1.27", "C 1.47 2.10 0.00", "C 2.22 -0.01 -1.29", "C 2.22 -0.01 1.29", "C -1.49 -2.09 0.00", "C 0.75 -2.09 1.29", "C 0.75 -2.09 -1.29"]}}, "notes_on_the_results": {"doubts": ["So whatever happens over about 5 Å from a core may owe more to the cell than to a lone dislocation."]}, "run_times": ["r²SCAN relaxation of the host alone in the dipole's cell, with a search for lower electronic states, in our DFT code (560 atoms): 339 s on 8 vCPUs (AMD EPYC).", "a search of a defect's sites and shapes, with the learned potential PET-MAD, 2 runs (560 to 576 atoms): 297 to 312 s each on 16 vCPUs (AMD EPYC).", "r²SCAN relaxation of the defect in the dipole's cell, with a search for lower electronic states, in our DFT code, 3 runs (560 atoms): 14 to 15 s each on one H100.", "relaxations with a learned potential, and not DFT, 6 runs (560 to 576 atoms): 7 to 13 s each on one shared H100.", "HSE06 single point of the defect in the dipole's cell, with a search for lower electronic states, in our DFT code (560 atoms): 22 s on one H100.", "HSE06 single point of the host alone in the dipole's cell, with a search for lower electronic states, in our DFT code (560 atoms): 21 s on one H200.", "r²SCAN relaxation of carriers that the clean core traps, in the dipole's cell, with a search for lower electronic states, in our DFT code, 2 runs (560 atoms): 445 to 2,390 s each on 8 vCPUs (AMD EPYC).", "dielectric-dependent r²SCAN hybrid single point of the defect in the dipole's cell, with a search for lower electronic states, in our DFT code (560 atoms): 27 s on one H100.", "dielectric-dependent r²SCAN hybrid single point of the host alone in the dipole's cell, with a search for lower electronic states, in our DFT code (560 atoms): 33 s on one H200.", "r²SCAN relaxation of the host alone in the perfect supercell, with a search for lower electronic states, in our DFT code (576 atoms): 261 s on 8 vCPUs (AMD EPYC).", "r²SCAN relaxation of the defect in the perfect supercell, with a search for lower electronic states, in our DFT code, 3 runs (576 atoms): 13 to 17 s each on one H100.", "HSE06 single point of the defect in the perfect supercell, with a search for lower electronic states, in our DFT code (576 atoms): 23 s on one H100.", "HSE06 single point of the host alone in the perfect supercell, with a search for lower electronic states, in our DFT code (576 atoms): 25 s on one H200.", "dielectric-dependent r²SCAN hybrid single point of the defect in the perfect supercell, with a search for lower electronic states, in our DFT code (576 atoms): 28 s on one H100.", "dielectric-dependent r²SCAN hybrid single point of the host alone in the perfect supercell, with a search for lower electronic states, in our DFT code (576 atoms): 42 s on one H200."]}